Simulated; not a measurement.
{"step": "Sc(C2H5)I2* → ScI2* + C2H5*", "face": "Al₃Sc(111)", "about": "Part of a network of reactions for the thermal atomic layer deposition of Al3Sc on itself. The slab was cut from the crystal at rev-vdW-DF2's lattice (a = 4.094 Å), and is 7.3 Å thick, with its lowest 50% of atoms held and Al and Sc outermost. In rev-vdW-DF2 it had the lowest surface energy of 9 endings of 5 low-index faces that aren't polar, each in its smallest cell, at chemical potentials midway between those of the film's equilibria with its two neighbouring solids. In rev-vdW-DF2's tests of this slab with Cl, CO and an adatom, a finer k-mesh than the energies' moved an energy of adsorption by up to 0.03 eV (2.3%), a wider cell (where the site was the same) by 0.04 eV (2.8%), and more held layers by 0.11 eV (7.6%), where the percentages are of those energies' mean size.", "method": "Plane-wave PAW DFT in our DFT code. rev-vdW-DF2 made the structures and vibrations, from starts that learned potentials proposed, and r²SCAN+rVV10, optB88-vdW and RPBE are single points on those structures. optB88-vdW is close kin to rev-vdW-DF2, so their agreement shows little, and RPBE has no dispersion, so it binds large fragments too weakly. A star marks what is adsorbed. Each fragment is alone in its cell on a clean face, where a film that grows is crowded and rough. Energies are electronic, with no zero-point energy unless they say so. The slab is Al48Sc16, with its lowest 32 atoms held, in a cell of 1.16 nm² by 25 Å, with a dipole correction. Its k-mesh is 2×2 shifted for structures and 3×3 shifted for energies, which are extrapolated from a Gaussian smearing of 0.2 eV. Each energy had a search for lower electronic states. rev-vdW-DF2's also tested for a magnet, and the other methods have spin only where it found one. Wavenumbers are with the slab held still, so by the reduced mass the stretch of a bond to one of its atoms is too low, by up to about half where that atom is much the lighter. Reactants and products are each at their lowest found, and apart, from runs that aren't among those timed here. Atoms count as bonded within 1.22 times the sum of their covalent radii plus 0.1 Å, and hollows of different stacking aren't told apart.", "search": "The learned potential PET-MAD began 18 scans and 40 guesses with the bonds half made, and refined the lowest, which it also tried at 24 other places. Another learned potential climbed from 32 copies of the lowest tops. DFT tried 2 of the lowest paths, and a lower one may exist. Moves between sites and conformers are taken to be faster than the step. One calculator jumped between all these structures, which is the likely cause of any warning on its trajectory's energy.", "known_errors": ["Against 15 barriers of small molecules on Ru, Rh, Ir and NiAl, derived from measurements (three are those of functionals that match molecular beams, one of them RPBE), the mean absolute error was 0.41 eV (46% of the mean size) in rev-vdW-DF2, 0.50 (55%) in r²SCAN+rVV10, 0.35 (39%) in optB88-vdW and 0.16 (18%) in RPBE. On average rev-vdW-DF2 put the 7 from the gas 0.56 eV (77%) too low, the 5 splittings on the surface 0.29 eV (31%) too low and the 3 recombinations 0.28 eV (22%) too high. In rev-vdW-DF2, 29 differences between them of over 0.2 eV (0.87 on average) were 58% off, and 86% had the right sign. So rev-vdW-DF2 missed our pass mark (0.2 eV and 25%, with differences under 50% off and 85% right in sign). RPBE met it. Trends between faces are barely tested. No measured case had a halogen, a precursor or a large ligand, or was on Mo or a silicide.", "In all 26 whole reactions that were checked against tabulated enthalpies (of metal halides, carbonyls and RuO₄), all four methods put the way from the gaseous precursor to the film too far uphill, by a mean 1.6 to 1.9 eV a molecule (47% to 57% of the mean size). Their spread doesn't show this error, and how it's shared among the steps is unknown.", "A random 162 steps were searched again on PET-MAD alone, about three times as hard and from another seed. In rev-vdW-DF2 its top was over 0.1 eV lower (about 14% of a typical barrier) in 24, and that much higher in 11. Only 10 of the lower ones were converged saddles that lead to the products, and those were at most 0.5 eV lower.", "As a test of the program alone, VASP made r²SCAN+rVV10 single points on the same structures for 1099 steps of smaller fragments without spin. Its barriers differed from our DFT code's by a mean 0.004 eV (0.6% of their mean size), and by at most 0.03."], "outcome": "The top is a saddle that was converged on DFT's forces, with a negative curvature along its mode. DFT relaxations from its two sides gave the structures before and after it. Those could stop at 0.05 eV/Å, so either may be a shelf and no true minimum.", "top_above_the_reactants_eV": {"rev-vdW-DF2": 0.56, "r²SCAN+rVV10": 0.6, "optB88-vdW": 0.6, "RPBE": 0.6, "range": "0.04 eV, 7% of their mean size (0.04 eV without RPBE)"}, "reaction_energy_eV": {"rev-vdW-DF2": 0.18, "r²SCAN+rVV10": 0.13, "optB88-vdW": 0.24, "RPBE": 0.16, "range": "0.11 eV, 62% of their mean size (0.11 eV without RPBE)", "signs": "agree"}, "rates": {"about": "By transition-state theory, at kT/h over the highest in free energy of the top and the two sides, with no tunnelling, diffusion or count of equivalent paths. Where two fragments meet, a constant is per site, and is to be multiplied by both coverages. The adsorbate's atoms vibrate harmonically on a rigid slab, with imaginary modes and those under 50 cm⁻¹ raised to that, which understates the entropy of what is loosely bound.", "°C": [200, 300, 400], "forward": {"rev-vdW-DF2_zero_point_change_to_the_top_eV": -0.03, "rev-vdW-DF2_prefactor_over_the_top_at_300_°C_per_s": "5.2e+12", "log10_rate_constant_per_s": {"rev-vdW-DF2": [7.0, 8.1, 8.8], "r²SCAN+rVV10": [6.6, 7.7, 8.4], "optB88-vdW": [6.6, 7.7, 8.5], "RPBE": [6.6, 7.7, 8.4], "range": [0.4, 0.4, 0.4], "range_without_RPBE": [0.4, 0.4, 0.4]}}, "backward": {"rev-vdW-DF2_zero_point_change_to_the_top_eV": -0.04, "rev-vdW-DF2_prefactor_over_the_top_at_300_°C_per_s": "1.5e+13", "log10_rate_constant_per_s": {"rev-vdW-DF2": [9.6, 10.3, 10.7], "r²SCAN+rVV10": [8.6, 9.5, 10.0], "optB88-vdW": [9.8, 10.4, 10.8], "RPBE": [8.9, 9.7, 10.2], "range": [1.2, 0.9, 0.8], "range_without_RPBE": [1.2, 0.9, 0.8]}}}, "in_rev-vdW-DF2": {"apart": {"Sc(C2H5)I2*": "Sc to 3 Al and 1 Sc; C to 1 Sc; H to 1 Sc; I to 1 Sc (×2)", "ScI2*": "Sc to 3 Al; I to 1 Sc (×2)", "C2H5*": "C to 1 Al and 1 Sc; C to 1 Sc"}, "along_the_path": {"before": {"eV_against_the_top_on_the_structures_mesh": -0.55, "parting_Sc1–C2_Å": 2.24, "bonded": "Sc to 3 Al and 1 Sc; C to 1 Sc; H to 1 Sc; I to 1 Sc (×2)"}, "top": {"eV_against_the_top_on_the_structures_mesh": 0.0, "parting_Sc1–C2_Å": 2.95, "bonded": "Sc to 3 Al; C to 1 Sc (×2); H to 1 Sc; I to 1 Sc (×2)"}, "after": {"eV_against_the_top_on_the_structures_mesh": -0.31, "parting_Sc1–C2_Å": 4.12, "bonded": "Sc to 3 Al and 1 Sc; C to 1 Al and 1 Sc; C to 1 Sc; H to 1 Sc; I to 1 Sc (×2)"}}, "at_the_top": {"bonds_to_the_slab_Å": {"Sc1–Al(s)": [2.77, 2.84, 2.86], "C2–Sc(s)": [2.45], "C5–Sc(s)": [2.64], "H6–Sc(s)": [2.16], "I9–Sc(s)": [3.06], "I10–Sc(s)": [3.03]}, "own_bonds_Å": {"Sc1–H3": 2.19, "C2–C5": 1.53, "Sc1–I9": 2.81, "Sc1–I10": 2.82}, "bader_charge_e": -0.56, "bader_charges_e": {"Sc1": 1.37, "C2": -0.47, "C5": -0.04, "I9": -0.65, "I10": -0.64}, "work_function_eV": {"clean": 4.43, "with_it": 4.2}, "d_band_centre_of_the_bonded_atoms_when_clean_eV": 1.95, "largest_move_of_a_slab_atom_Å": 0.25, "wavenumbers_cm-1": "92i 21 29 45 61 66 69 76 98 147 161 221 228 237 350 559 832 921 987 1075 1108 1360 1386 1425 1503 2573 2725 2924 2938 3015", "structure_Å": "Sc1 0.00 0.00 2.02; C2 1.68 2.43 1.99; H3 0.78 1.99 2.48; H4 1.52 3.49 2.24; C5 2.96 1.92 2.65; H6 3.64 1.28 2.01; H7 3.60 2.74 3.00; H8 2.76 1.25 3.51; I9 0.34 -2.61 2.99; I10 -2.26 1.39 2.98; Al(s) 0.10 1.68 -0.26; Al(s) 1.63 -0.81 -0.19; Al(s) -1.35 -0.84 -0.24; Sc(s) 2.94 1.71 0.02; Sc(s) 0.14 -3.27 0.01; Sc(s) -2.73 1.66 0.00"}}, "run_times": ["a search for a fragment's poses with the learned potential PET-MAD (74 atoms): 592 s on 16 vCPUs (AMD EPYC).", "a search for a step's saddles with the learned potential PET-MAD (74 atoms): 1,498 s on 16 vCPUs (Intel Xeon).", "rev-vdW-DF2 search for a saddle and its ends in our DFT code, with the learned potential PET-MAD choosing the steps, 3 runs (74 atoms): 451 to 1,600 s each on 16 vCPUs (AMD EPYC, Intel Xeon).", "rev-vdW-DF2 relaxation of a slab in our DFT code (64 atoms): 17 s on 16 vCPUs (AMD EPYC).", "rev-vdW-DF2 single point on a slab in our DFT code, with a search for lower electronic states, 3 runs (64 to 74 atoms): 14 to 525 s each on 16 vCPUs (AMD EPYC, Intel Xeon).", "r²SCAN+rVV10 single point on a slab in our DFT code, with a search for lower electronic states, 2 runs (64 to 74 atoms): 59 to 254 s each on 16 vCPUs (AMD EPYC, Intel Xeon).", "optB88-vdW single point on a slab in our DFT code, with a search for lower electronic states, 2 runs (64 to 74 atoms): 23 to 39 s each on 16 vCPUs (AMD EPYC).", "RPBE single point on a slab in our DFT code, with a search for lower electronic states, 2 runs (64 to 74 atoms): 12 to 30 s each on 16 vCPUs (AMD EPYC).", "searches for saddles and their ends with a learned potential, and not DFT (74 atoms): 11 s on one shared H100.", "rev-vdW-DF2 force constants of an adsorbate by finite differences in our DFT code, 2 runs (74 atoms): 288 to 318 s each on 16 vCPUs (AMD EPYC)."]}